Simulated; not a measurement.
{"formula": "SrCu4F12", "space_group": "Im-3", "property": "optical response and colour of a metal", "method": {"name": "r²SCAN", "program": "dft", "known_error": "In our tests on 21 metals, its reflectance near 633 nm missed the measured one by 4 percentage points in the median, but by 19 to 28 in copper, TiN and AuAl₂, and in an earlier test by 38 in VN."}, "notes": ["The spectrum is that of independent particles, without local fields or spin–orbit coupling. The free electrons' damping isn't calculated, but taken as 0.1 eV. The transitions between bands are smeared by 0.1 eV, and their lifetimes, which would smooth peaks and dips, are left out.", "A reflectance is a flat surface's at normal incidence, and the colour is that of its mirror reflection in daylight. They and ε are means over polarisations. The film is free-standing and has that mean ε, and the sunlight is AM1.5G. The sphere is far smaller than the wavelength, and a value for a range is a mean over photon energy. The dip is the lowest clear local minimum from 390 to 750 nm, and its place is only rough.", "The lowest plasmon is taken as the first energy at which ε₁ rises through zero with an ε₂ under 2, or under 5 if that zero is sharp. The strongest peak of energy loss can lie far higher.", "The remaining notes are on the crystal's structure and ground state.", "Without a U, r²SCAN can turn an insulating oxide or halide with moments into a metal.", "r²SCAN can give a metal moments that are too large, or that the real one lacks, and can choose the wrong order."], "caution": "The crystal's structure or ground state is in some doubt; see the notes after the results.", "values": {"unscreened_plasma_energy_of_free_electrons_eV": 2.07, "polarisation_of_plasmon_and_onset": "in the direction in which the crystal conducts best", "lowest_plasmon_eV": 2.52, "interband_onset_eV": 1.76, "width_of_clear_window_above_plasmon_eV": 8.83, "reflectance_percent": {"450 nm": 21, "550 nm": 29, "633 nm": 21, "650 nm": 21}, "permittivity_at_633_nm": {"ε1": 1.9, "ε2": 1.8}, "dip_in_reflectance": {"wavelength_nm": 650, "reflectance_percent": 20}, "interband_ε2": {"0.5 eV": 0.58, "0.75 eV": 0.3, "1 eV": 0.19, "1.25 eV": 0.64, "1.5 eV": 3.4, "2 eV": 1.7, "3 eV": 2.3, "5 eV": 0.2}, "colour_CIELAB": {"L*": 59, "a*": -13, "b*": 10, "C*": 17}, "sunlight_absorbed_by_an_opaque_piece_percent": 66, "daylight_through_a_10_nm_film_percent": 71, "width_of_hyperbolic_range_eV": null, "absorption_of_a_small_sphere_in_water_um2_per_um3": {"400 to 700 nm": 22, "700 to 1350 nm": 21}, "mean_interband_ε2_from_800_to_2500_nm": 0.84}, "structure": {"cell": {"a": 7.642}, "sites": [["Sr", "2a", 0, 0, 0], ["Cu", "8c", 0.25, 0.25, 0.25], ["F", "24g", 0, 0.215, 0.2648]], "relaxed_in": "r²SCAN", "starting_structure": "a calculated one from the Open Quantum Materials Database"}, "ground_state": {"method": "r²SCAN", "program": "dft", "energy_above_hull_meV_per_atom": 0, "magnetic_order": "antiferromagnetic"}, "notes_on_the_results": {"notes": ["The free electrons' plasma energy is 2.07 eV (3.6 along a, 0.3 along b and 0.3 along c). The plasmon is given for light polarised in the direction in which the crystal conducts best. With the transitions between bands, the lowest plasmon lies at 2.52 eV, where that polarisation's ε₁ rises through zero and ε₂, with the free electrons' part, is 0.57.", "Up to 8 eV, the mean ε₂ of the transitions between bands has local peaks of 5.3 at 1.6 eV, 5.0 at 2.4 eV, 0.63 at 6.1 eV and 0.34 at 7.3 eV. For light polarised in the direction in which the crystal conducts best, the ε₂ of the transitions between bands first reaches 1 at 1.76 eV. It stays under 1 from the plasmon up to 11.35 eV, which is a clear window of 8.83 eV.", "At 633 nm, by axis, ε is −0.99 + 1.5i along a, 3.4 + 1.8i at 9° from b and 3.4 + 2.1i nearly perpendicular to the ab plane. Depending on the polarisation, the reflectance runs from 12 to 37%, a contrast of 25 points.", "Between 0.5 and 5 eV, a small sphere of it in water absorbs with its most prominent peak at 1.43 eV, where its cross-section for each volume is 95 μm² per μm³ and ε is −3.5 + 0.55i for the polarisation that absorbs most. The sphere's plasmon needs ε₁ near −3.5 and a small ε₂.", "From 0.3 eV, the lowest energy that is looked at, to 1.58 eV the crystal is hyperbolic: ε₁ is negative for one polarisation and positive for another, and in both larger in size than ε₂. The loss matters least at 1.16 eV, where ε is −7.1 + 0.85i along a and 7.0 + 0.36i along c. Its upper end is set by the positive ε₁, and just beyond it ε is 7.0 + 7.2i along c.", "r²SCAN puts the filled d bands of Cu too high, so any transitions from them begin too low, in a true metal by some tenths of an eV. These are the figures of the magnetic order that is given, and can change much with that order. The plasma energy and colour can be far off if the moments are false. Its free electrons move almost only along one direction. Such a metal often opens a gap by a Peierls distortion, which needs a larger cell or less symmetry than the relaxation allows. Its magnetic order, with its orbitals, has less symmetry than the structure, and so adds to any difference between polarisations. Domains, or warmth, would average that part out.", "The order of its spins splits polarisations that the structure makes alike, so its contrast between polarisations and any hyperbolic range may owe something to that order, and aren't given as values.", "The remaining notes are on the crystal's structure and ground state.", "In its magnetic order, a distortion strains the crystal by up to 2.5% and shifts atoms by up to 0.04 Å, which is averaged out in the structure that is given."]}, "run_times": {"this_property": ["r²SCAN single point with independent-particle optics (17 atoms, 500 k-points, 161 bands, k·p interpolation between the k-points, spin-polarised): 2.6 min on 16 vCPUs (AMD EPYC)."]}}